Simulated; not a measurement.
{"material": "Mo(110) on Ta₂O₅(111) (B-type pentoxide structure)", "family": "metal films on oxides and halides", "design": {"metal": "Mo(110)", "substrate": "Ta2O5(111)"}, "interface": "Mo(110) on Ta₂O₅(111) (B-type pentoxide structure)", "metal_structure": "bcc", "model": "A clean film on a clean face, at 0 K. It is strained to a common cell with at least six of its atoms to a layer, and never to a smaller one or a multiple of that, even where the two lattices match, so it usually meets the face at many different sites. The work of adhesion is the work to part them, or twice the metal's surface energy if that is less. The contact angle follows from it by the Young–Dupré equation.", "method": "r²SCAN+rVV10 with PAW at 450 eV, in the DFT code. The learned potential PET-MAD searched for the face's reconstruction and the film's placing, and DFT relaxed the lowest that it found, with the ceramic's lower half held and the film's outer layers rigid. There is no dipole correction. Each material's crystal and surface energy, and an insulator's band edges, were calculated once beforehand, and aren't among this design's timed runs.", "check_against_measurements": {"summary": "The work of adhesion was compared with published wetting, mostly read at second hand (Harding 1970, Ogino 1973, Li 1992, Gladkikh 2015, and others). Nearly all is of liquid drops, whose works were divided by 0.78, the median ratio of the liquids' measured tensions to the calculated surface energies. On 46 pairs, changes were 0.73 J/m² off, against 0.84 for predicting none, but changes of substrate alone were no better than predicting none, and Fe, Co and Ni on silica came out about 1 J/m² too low. So the least change is supported only for a change of metal. A single contact angle, fitted to all pairs, does better, at 0.60. Pairs that reacted in the laboratory were left out, though some are allowed here, such as Ti on MgO. The angle was not scored, and the height and the barrier are unchecked. Three pairs that were found later, on Y₂O₃ and BaTiO₃, were missed by 0.4 to 0.6 J/m², and leave those figures nearly as they are. Only 16 of the listed crystals were compared, so the rest are unchecked, as are films of Sb, Bi and compounds.", "properties": {"work of adhesion": {"bar": "missed, with an error in a change of 0.73 J/m² where at most 0.45 was allowed, and 73% of signs right where 80% were needed", "least_change_taken_as_resolved": "0.8 J/m²"}}, "failed": {"a work of adhesion's change between two substrates": "an error in a change of 0.68 J/m², against a bar of 0.45 and 0.60 for predicting no change"}}, "warnings": ["A barrier below about 1 eV may be no barrier at all, since r²SCAN's Fermi level stops near its own conduction edge, which lies up to 0.8 eV below HSE06's.", "There is no Hubbard U, and no spin unless the metal is a magnet, so electrons that pass to the oxide's cations are poorly described."], "work_of_adhesion_J_per_m2": 1.88, "work_to_part_J_per_m2": 1.88, "work_to_part_before_sides_relax_J_per_m2": 3.44, "work_to_part_by_PET_MAD_J_per_m2": 1.39, "given_back_as_sides_relax_J_per_m2": {"film": 0.12, "ceramic": 1.44}, "contact_angle_degrees": 116, "metal_surface_energy_J_per_m2": 3.37, "ceramic_surface_energy_mean_of_both_faces_J_per_m2": 1.17, "first_layer_above_highest_ceramic_atom_angstrom": 1.45, "first_layer_to_nearest_ceramic_atom": {"Mo–O": {"least_angstrom": 2.05, "mean_angstrom": 2.34, "film_atoms": 14, "film_atoms_near_the_least": 11, "near_means_within_angstrom": 0.35}, "Mo–Ta": {"least_angstrom": 2.75, "mean_angstrom": 3.18, "film_atoms": 14, "film_atoms_near_the_least": 8, "near_means_within_angstrom": 0.35}}, "in_the_top_angstrom_of_a_cell_of_the_bare_face": "5 O and 2 Ta", "area_angstrom2": 100.1, "film_principal_strains": [0.0273, -0.0036], "angle_as_laid_between_film_shortest_in_plane_bond_and_face_shortest_repeat_degrees": 22.7, "k_mesh": [4, 2, 1], "electron_barrier_with_HSE06_edges_eV": 0.89, "ceramic_HSE06_gap_on_its_mesh_eV": 4.79, "barrier_range_over_the_middle_atoms_eV": 0.5, "barrier_definition": "The bulk's HSE06 conduction edge, lined up on the electrostatic potential at the slab's middle atoms, less the slab's r²SCAN+rVV10 Fermi level. The range is the span of those atoms' line-ups. That span is between single sites of a thin, relaxed slab, and isn't the mean's error. In 173 test designs the innermost atoms alone moved the mean by at most about 0.25 eV.", "bulk_HSE06_and_r2SCAN_edges_seconds_on_16_CPUs": 100, "crystals": ["Ta₂O₅ is indexed in C2/c, with a = 12.782 Å, b = 4.846 Å, c = 5.512 Å, β = 104.2°, as DFT relaxed it. It started from the Crystallography Open Database's entry 1528678, of Nb2O5, which PET-MAD relaxed first."], "structure_relaxed_by_PET_MAD": {"cell_angstrom": [[6.835, 0.0, 0.0], [-0.906, 14.651, 0.0], [0.0, 0.0, 28.679]], "elements": ["O", "O", "O", "O", "O", "O", "Ta", "Ta", "O", "O", "Ta", "Ta", "O", "O", "O", "O", "Ta", "Ta", "O", "O", "Ta", "Ta", "O", "O", "O", "O", "O", "O", "O", "O", "O", "O", "O", "O", "Ta", "Ta", "O", "O", "Ta", "Ta", "O", "O", "O", "O", "Ta", "Ta", "O", "O", "Ta", "Ta", "O", "O", "O", "O", "O", "O", "O", "O", "O", "O", "O", "O", "Ta", "Ta", "O", "O", "Ta", "Ta", "O", "O", "O", "O", "Ta", "Ta", "O", "O", "Ta", "Ta", "O", "O", "O", "O", "O", "O", "Mo", "Mo", "Mo", "Mo", "Mo", "Mo", "Mo", "Mo", "Mo", "Mo", "Mo", "Mo", "Mo", "Mo", "Mo", "Mo", "Mo", "Mo", "Mo", "Mo", "Mo", "Mo", "Mo", "Mo", "Mo", "Mo", "Mo", "Mo", "Mo", "Mo", "Mo", "Mo", "Mo", "Mo", "Mo", "Mo", "Mo", "Mo", "Mo", "Mo", "Mo", "Mo", "Mo", "Mo", "Mo", "Mo", "Mo", "Mo", "Mo", "Mo", "Mo", "Mo", "Mo", "Mo", "Mo", "Mo"], "positions_angstrom": [[2.643, 1.044, 5.5], [2.19, 8.37, 5.5], [-0.392, 14.304, 5.936], [0.061, 6.979, 5.936], [0.587, 2.85, 6.247], [0.134, 10.175, 6.247], [2.49, 2.67, 6.421], [2.038, 9.995, 6.421], [4.475, 2.781, 6.409], [4.022, 10.106, 6.409], [2.071, 6.576, 6.381], [1.618, 13.901, 6.381], [2.413, 4.797, 5.952], [1.961, 12.122, 5.952], [5.806, 4.953, 7.202], [5.353, 12.278, 7.202], [5.96, 3.128, 7.468], [5.508, 10.454, 7.468], [3.934, 6.97, 7.013], [3.481, 14.296, 7.013], [5.79, 6.835, 7.433], [5.337, 14.161, 7.433], [1.188, 6.394, 7.989], [0.735, 13.72, 7.989], [2.382, 2.05, 8.139], [1.929, 9.376, 8.139], [6.637, 1.28, 8.318], [6.184, 8.605, 8.318], [0.588, 3.772, 9.036], [0.135, 11.097, 9.036], [4.845, 3.111, 9.109], [4.392, 10.436, 9.109], [5.779, 6.126, 9.492], [5.326, 13.452, 9.492], [1.007, 5.528, 9.813], [0.554, 12.854, 9.813], [2.915, 5.445, 9.83], [2.462, 12.77, 9.83], [1.219, 1.891, 9.84], [0.767, 9.217, 9.84], [1.555, 0.135, 10.263], [1.102, 7.46, 10.263], [4.431, 0.711, 10.404], [3.978, 8.036, 10.404], [4.322, 6.264, 10.787], [3.85, 13.598, 10.804], [2.623, 2.701, 10.858], [2.17, 10.014, 10.839], [4.538, 2.633, 10.824], [4.082, 9.957, 10.823], [6.588, 2.062, 11.195], [6.119, 9.433, 11.18], [0.724, 5.019, 11.603], [0.223, 12.343, 11.619], [4.977, 4.402, 11.669], [4.51, 11.722, 11.713], [5.728, 6.864, 12.302], [5.223, 14.185, 12.439], [3.141, 6.213, 12.41], [2.636, 13.619, 12.342], [4.562, 1.906, 12.829], [4.081, 9.154, 12.89], [6.451, 1.303, 13.194], [6.026, 8.599, 13.127], [1.547, 1.176, 13.154], [1.083, 8.452, 13.291], [6.387, 4.986, 13.136], [5.917, 12.289, 13.152], [6.603, 3.221, 13.66], [6.172, 10.552, 13.73], [2.938, 3.672, 14.217], [2.309, 11.107, 13.443], [3.037, 1.764, 14.084], [2.532, 9.369, 14.059], [0.974, 5.551, 14.323], [0.496, 13.007, 14.326], [2.978, 5.628, 14.152], [2.473, 12.922, 14.077], [4.945, 5.429, 14.43], [4.43, 12.555, 14.603], [6.515, 0.966, 15.122], [5.679, 8.173, 14.923], [3.115, 14.793, 14.538], [3.14, 7.484, 14.868], [11.763, 5.417, 16.581], [9.118, 6.722, 16.681], [6.75, 7.747, 16.629], [11.02, 8.606, 16.439], [8.548, 9.814, 16.732], [6.055, 10.764, 16.612], [10.36, 11.801, 16.564], [7.775, 12.874, 16.553], [5.293, 13.872, 16.478], [9.493, 14.933, 16.528], [7.144, 15.981, 16.61], [4.608, 17.026, 16.576], [9.007, 18.087, 16.482], [7.364, 4.608, 16.546], [5.199, 3.962, 18.722], [9.541, 5.015, 18.718], [7.018, 6.056, 18.732], [11.366, 7.108, 18.693], [8.874, 8.178, 18.797], [6.322, 9.218, 18.722], [10.692, 10.264, 18.732], [8.168, 11.356, 18.767], [5.664, 12.339, 18.714], [9.978, 13.379, 18.712], [7.446, 14.453, 18.723], [4.926, 15.483, 18.667], [9.299, 16.55, 18.732], [6.817, 17.591, 18.678], [11.692, 5.551, 20.956], [9.186, 6.598, 20.956], [6.68, 7.644, 20.956], [11.009, 8.691, 20.956], [8.504, 9.737, 20.956], [5.998, 10.784, 20.956], [10.327, 11.83, 20.956], [7.821, 12.877, 20.956], [5.316, 13.923, 20.956], [9.645, 14.97, 20.956], [7.139, 16.016, 20.956], [4.634, 17.063, 20.956], [8.963, 18.109, 20.956], [7.362, 4.505, 20.956], [5.198, 3.982, 23.179], [9.527, 5.028, 23.179], [7.021, 6.075, 23.179], [11.35, 7.121, 23.179], [8.845, 8.168, 23.179], [6.339, 9.214, 23.179], [10.668, 10.261, 23.179], [8.162, 11.307, 23.179], [5.657, 12.354, 23.179], [9.986, 13.4, 23.179], [7.48, 14.446, 23.179], [4.975, 15.493, 23.179], [9.304, 16.539, 23.179], [6.798, 17.586, 23.179]]}, "structure_relaxed_by_DFT": {"cell_angstrom": [[6.835, 0.0, 0.0], [-0.906, 14.651, 0.0], [0.0, 0.0, 28.679]], "elements": ["O", "O", "O", "O", "O", "O", "Ta", "Ta", "O", "O", "Ta", "Ta", "O", "O", "O", "O", "Ta", "Ta", "O", "O", "Ta", "Ta", "O", "O", "O", "O", "O", "O", "O", "O", "O", "O", "O", "O", "Ta", "Ta", "O", "O", "Ta", "Ta", "O", "O", "O", "O", "Ta", "Ta", "O", "O", "Ta", "Ta", "O", "O", "O", "O", "O", "O", "O", "O", "O", "O", "O", "O", "Ta", "Ta", "O", "O", "Ta", "Ta", "O", "O", "O", "O", "Ta", "Ta", "O", "O", "Ta", "Ta", "O", "O", "O", "O", "O", "O", "Mo", "Mo", "Mo", "Mo", "Mo", "Mo", "Mo", "Mo", "Mo", "Mo", "Mo", "Mo", "Mo", "Mo", "Mo", "Mo", "Mo", "Mo", "Mo", "Mo", "Mo", "Mo", "Mo", "Mo", "Mo", "Mo", "Mo", "Mo", "Mo", "Mo", "Mo", "Mo", "Mo", "Mo", "Mo", "Mo", "Mo", "Mo", "Mo", "Mo", "Mo", "Mo", "Mo", "Mo", "Mo", "Mo", "Mo", "Mo", "Mo", "Mo", "Mo", "Mo", "Mo", "Mo", "Mo", "Mo"], "positions_angstrom": [[2.643, 1.044, 5.5], [2.19, 8.37, 5.5], [-0.392, 14.304, 5.936], [0.061, 6.979, 5.936], [0.587, 2.85, 6.247], [0.134, 10.175, 6.247], [2.49, 2.67, 6.421], [2.038, 9.995, 6.421], [4.475, 2.781, 6.409], [4.022, 10.106, 6.409], [2.071, 6.576, 6.381], [1.618, 13.901, 6.381], [2.413, 4.797, 5.952], [1.961, 12.122, 5.952], [5.806, 4.953, 7.202], [5.353, 12.278, 7.202], [5.96, 3.128, 7.468], [5.508, 10.454, 7.468], [3.934, 6.97, 7.013], [3.481, 14.296, 7.013], [5.79, 6.835, 7.433], [5.337, 14.161, 7.433], [1.188, 6.394, 7.989], [0.735, 13.72, 7.989], [2.382, 2.05, 8.139], [1.929, 9.376, 8.139], [6.637, 1.28, 8.318], [6.184, 8.605, 8.318], [0.588, 3.772, 9.036], [0.135, 11.097, 9.036], [4.845, 3.111, 9.109], [4.392, 10.436, 9.109], [5.779, 6.126, 9.492], [5.326, 13.452, 9.492], [1.007, 5.528, 9.813], [0.554, 12.854, 9.813], [2.915, 5.445, 9.83], [2.462, 12.77, 9.83], [1.219, 1.891, 9.84], [0.767, 9.217, 9.84], [1.555, 0.135, 10.263], [1.102, 7.46, 10.263], [4.431, 0.711, 10.404], [3.978, 8.036, 10.404], [4.302, 6.266, 10.831], [3.847, 13.597, 10.838], [2.618, 2.71, 10.839], [2.168, 10.028, 10.81], [4.534, 2.626, 10.84], [4.079, 9.955, 10.842], [6.593, 2.076, 11.163], [6.126, 9.446, 11.144], [0.715, 5.007, 11.569], [0.239, 12.354, 11.593], [4.964, 4.389, 11.652], [4.532, 11.727, 11.682], [5.738, 6.855, 12.276], [5.226, 14.182, 12.421], [3.157, 6.226, 12.409], [2.622, 13.606, 12.321], [4.566, 1.884, 12.803], [4.103, 9.18, 12.853], [6.455, 1.317, 13.191], [6.007, 8.608, 13.114], [1.554, 1.202, 13.117], [1.074, 8.441, 13.187], [6.359, 4.99, 13.127], [5.931, 12.298, 13.158], [6.59, 3.222, 13.663], [6.197, 10.561, 13.726], [3.026, 3.674, 14.179], [2.342, 11.069, 13.344], [3.029, 1.735, 14.12], [2.471, 9.322, 14.06], [0.972, 5.568, 14.215], [0.536, 13.019, 14.276], [2.966, 5.604, 14.181], [2.5, 12.836, 14.041], [4.975, 5.477, 14.431], [4.456, 12.531, 14.558], [6.568, 0.916, 15.094], [5.699, 8.166, 14.89], [3.117, 14.74, 14.5], [3.159, 7.522, 14.805], [11.819, 5.46, 16.574], [9.198, 6.726, 16.636], [6.805, 7.742, 16.583], [11.084, 8.598, 16.454], [8.586, 9.803, 16.67], [6.092, 10.774, 16.594], [10.4, 11.808, 16.553], [7.798, 12.856, 16.553], [5.319, 13.903, 16.481], [9.552, 14.95, 16.5], [7.204, 15.982, 16.547], [4.607, 17.009, 16.556], [8.997, 18.096, 16.427], [7.437, 4.6, 16.538], [5.24, 3.96, 18.687], [9.591, 5.019, 18.714], [7.083, 6.064, 18.712], [11.408, 7.12, 18.678], [8.918, 8.188, 18.77], [6.378, 9.207, 18.692], [10.736, 10.267, 18.713], [8.209, 11.351, 18.756], [5.692, 12.332, 18.708], [10.03, 13.381, 18.688], [7.48, 14.454, 18.69], [4.982, 15.485, 18.663], [9.326, 16.538, 18.729], [6.848, 17.601, 18.659], [11.737, 5.552, 20.912], [9.231, 6.599, 20.912], [6.726, 7.645, 20.912], [11.055, 8.692, 20.912], [8.549, 9.738, 20.912], [6.044, 10.784, 20.912], [10.372, 11.831, 20.912], [7.867, 12.878, 20.912], [5.361, 13.924, 20.912], [9.69, 14.97, 20.912], [7.185, 16.017, 20.912], [4.679, 17.063, 20.912], [9.008, 18.11, 20.912], [7.408, 4.506, 20.912], [5.243, 3.982, 23.135], [9.572, 5.029, 23.135], [7.067, 6.075, 23.135], [11.396, 7.122, 23.135], [8.89, 8.168, 23.135], [6.384, 9.215, 23.135], [10.714, 10.261, 23.135], [8.208, 11.308, 23.135], [5.702, 12.354, 23.135], [10.031, 13.401, 23.135], [7.526, 14.447, 23.135], [5.02, 15.494, 23.135], [9.349, 16.54, 23.135], [6.843, 17.587, 23.135]]}, "notes_on_the_results": {"warnings": ["Relaxed from where they part, the two sides would give 1.96 J/m². The work to part is less, since a side lies lower when it's relaxed as it was first made.", "In every placing that PET-MAD tried, some atom left its layer, so this interface is not abrupt."]}, "run_times": ["search of a film's placings with PET-MAD (140 atoms): 172 s on 16 vCPUs (AMD EPYC).", "r²SCAN+rVV10 relaxation of a slab, 5 runs (56 to 140 atoms): 27 to 1,011 s each on 16 vCPUs (AMD EPYC, Intel Xeon).", "r²SCAN+rVV10 levels of a slab (140 atoms): 177 s on 16 vCPUs (AMD EPYC)."]}